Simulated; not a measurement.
{"formula": "AgBi2ScS5", "space_group": "Cmc2_1", "property": "band gap", "method": {"name": "HSE06, without phonons or spin–orbit coupling, but for the values that name the coupling", "program": "dft", "known_error": "In our tests on 56 compounds of Tl, Pb or Bi, HSE06 without spin–orbit coupling missed the measured gap by 0.5 eV on average, and was usually too wide."}, "notes": ["The change that spin–orbit coupling makes to the gap is from HSE06 made self-consistent with it.", "In our tests on 16 gaps under 4 eV, HSE06 with the coupling was 0.2 eV narrower than measured on average, and it can be 1 eV narrower in an ionic crystal."], "values": {"band_gap_eV": 1.64, "gap_type": "direct", "valence_top_at": "Γ", "conduction_bottom_at": "Γ", "least_direct_gap_eV": 1.64, "band_gap_with_spin_orbit_eV": 1.23, "least_direct_gap_with_spin_orbit_eV": 1.23}, "structure": {"cell": {"a": 3.892, "b": 16.383, "c": 13.454}, "sites": [["Ag", "4a", 0, 0.0633, 0], ["Bi", "4a", 0, 0.3775, 0.1939], ["Bi", "4a", 0, 0.3945, 0.7905], ["Sc", "4a", 0, 0.2858, 0.4385], ["S", "4a", 0, 0.0089, 0.6615], ["S", "4a", 0, 0.126, 0.4204], ["S", "4a", 0, 0.2152, 0.058], ["S", "4a", 0, 0.2287, 0.795], ["S", "4a", 0, 0.4371, 0.3769]], "relaxed_in": "r²SCAN", "starting_structure": "a calculated one from the Alexandria database"}, "ground_state": {"method": "r²SCAN", "program": "dft", "energy_above_hull_meV_per_atom": 68, "band_gap_eV": 1.15, "band_gap_with_spin_orbit_eV": 0.76, "magnetic_order": "none"}, "run_times": {"this_property": ["HSE06 single point with band energies (18 atoms, 40 k-points, bands at 2 k-points): 31 s on 32 vCPUs (AMD EPYC).", "HSE06 single point with band energies (18 atoms, 10 k-points, bands at 1 k-point): 25 s on 16 vCPUs (AMD EPYC).", "HSE06+SOC single point with band energies (18 atoms, 10 k-points, bands at 1 k-point): 55 s on 32 vCPUs (AMD EPYC).", "Together these used 53 vCPU-minutes."]}}